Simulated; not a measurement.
{"material": "amorphous W₅₂Ta₂₆Si₁₅P₇", "family": "amorphous metals", "design": {"base": "W", "second": "Si", "second_percent": 15, "third": "Ta", "third_percent": 26, "fourth": "P", "fourth_percent": 7}, "nominal_atomic_percent": {"P": 7.0, "Si": 15.0, "Ta": 26.0, "W": 52.0}, "method": "One cell of this glass, which learned potentials quenched from the melt and DFT then relaxed. One cell's values scatter about the glass's. So fast a quench leaves more disorder than a real glass has, and the composition may really crystallise or unmix. VASP then calculated the cells in r²SCAN at one k-point, without spin. A cell counts as relaxed if no force is over 0.15 eV/Å. For the moduli, our DFT code relaxed the atoms of this cell further, to a tolerance of 0.01 eV/Å, in r²SCAN at one k-point, at VASP's volume and with spin treated as in VASP. No atom moved by more than 0.03 Å. Our DFT code then relaxed the atoms again under each of six strains, at ±1%. A cell gives no moduli if an atom then moves by over 0.15 Å. One k-point is coarse for a metal, so a finer mesh could move the moduli either way. The moduli are Voigt's averages, an upper bound. Neighbours are counted within the mean of their solid-angle shells (but within 0.4 Å of the sum of their covalent radii for a pair of B or P with B, Si, P or Ge), and their means are over the atoms. The mean bond length averages each kind of bond's median. The formation energy is from the elements' crystals and molecules, whose runs had their own cutoff and k-meshes, with no correction.", "check_against_measurements": {"summary": "Against measurements on amorphous metals, this method's mean error, and its root-mean-square error in a change, were: density 3% high and 9% (31 cases); Young's modulus 9% low and 17% (58 cases, and 2 with no value). Over amorphous materials of all sorts, they were 1% high and 2% for 50 bond lengths, and 1% high and 13% for 53 coordination numbers. No formation energy or thermal conductivity was compared. Magnetisations were compared almost only for alloys rich in Fe, Co and Ni. The spins start parallel, so a dilute alloy can keep a moment here and really be no ferromagnet, as Co₄₅Y₅₅ did, with 0.12 T. Moduli for which DFT relaxed the atoms under strain, as here, weren't compared with measurements. In those that were, a learned potential proposed how the atoms shift, which relaxes them less fully, and so gives stiffer values. So this record's method is probably further below measured moduli, on average, than that comparison shows.", "properties": {"density": {"bar": "missed, with an error in a change of 9%, against a bar of 5.5% and 80% for predicting no change", "least_change_taken_as_resolved": "10%"}, "Young's modulus": {"bar": "unchecked", "least_change_taken_as_resolved": "22%"}}}, "atoms_in_the_cell": {"P": 7, "Si": 15, "Ta": 27, "W": 53}, "density_g_per_cm3": 15.491, "youngs_modulus_gpa": 200.076, "mean_coordination": 12.255, "mean_bond_length_angstrom": 2.836, "formation_energy_ev_per_atom": 0.009, "bulk_modulus_gpa": 242.733, "shear_modulus_gpa": 73.416, "failures": [], "structure_from_the_learned_potential": {"cubic_cell_side_angstrom": 11.787, "positions_angstrom": {"P": [[4.437, 4.277, 2.947], [7.581, 2.396, 9.515], [7.749, 1.094, 2.872], [2.772, 0.895, 8.197], [2.493, 6.989, 3.599], [7.438, 9.941, 4.862], [9.224, 10.373, 7.252]], "Si": [[6.258, 10.918, 9.867], [8.399, 6.946, 10.705], [0.259, 11.037, 4.849], [10.951, 5.693, 10.711], [3.205, 9.368, 3.787], [3.026, 10.031, 10.992], [6.057, 4.487, 6.574], [3.5, 8.154, 7.126], [10.104, 3.854, 0.759], [0.977, 0.853, 3.233], [0.053, 0.91, 0.663], [6.44, 2.401, 11.645], [1.35, 6.675, 11.483], [6.159, 7.252, 1.568], [9.849, 2.183, 7.062]], "Ta": [[6.817, 1.901, 7.104], [9.804, 4.777, 3.479], [8.13, 2.961, 4.875], [8.634, 10.522, 2.727], [1.944, 1.143, 5.786], [5.63, 9.849, 2.511], [5.076, 9.571, 5.659], [3.605, 7.653, 0.997], [8.258, 5.729, 5.866], [3.996, 5.762, 8.048], [4.62, 0.166, 0.152], [10.511, 8.09, 11.68], [0.932, 3.548, 11.281], [0.542, 10.137, 11.432], [2.44, 5.091, 1.735], [5.465, 2.036, 2.329], [11.398, 2.532, 4.921], [5.099, 1.345, 9.297], [9.071, 0.347, 5.234], [2.132, 0.78, 10.654], [9.883, 6.615, 8.451], [8.64, 0.201, 9.107], [7.758, 7.643, 3.738], [8.095, 4.487, 10.801], [10.415, 3.519, 9.451], [7.333, 11.63, 0.394], [2.311, 10.776, 1.654]], "W": [[8.302, 4.051, 7.884], [5.639, 8.497, 8.526], [2.847, 3.289, 9.215], [11.476, 8.971, 6.987], [0.773, 8.548, 4.486], [3.737, 5.301, 5.115], [1.01, 8.069, 1.887], [1.376, 10.372, 8.796], [7.047, 6.31, 8.435], [1.079, 5.296, 8.981], [3.071, 7.836, 9.739], [4.066, 2.981, 7.054], [10.319, 7.793, 2.793], [2.499, 3.008, 3.939], [8.016, 9.181, 9.826], [4.028, 10.522, 8.694], [1.708, 4.122, 6.461], [11.297, 0.725, 9.902], [5.638, 4.751, 0.859], [11.429, 5.799, 1.4], [5.076, 2.693, 4.826], [8.026, 8.333, 6.739], [0.357, 7.827, 9.367], [10.487, 9.882, 9.31], [3.968, 2.926, 11.597], [0.624, 2.307, 8.082], [6.324, 0.288, 4.585], [5.351, 9.295, 11.481], [10.828, 4.581, 6.614], [2.283, 10.139, 6.144], [4.453, 0.353, 6.49], [5.706, 6.952, 6.03], [0.334, 3.221, 2.264], [10.46, 7.015, 5.376], [2.506, 1.789, 1.494], [11.247, 11.759, 7.094], [9.944, 9.598, 4.933], [7.893, 3.284, 1.774], [6.799, 10.892, 7.371], [3.451, 5.409, 10.856], [11.36, 10.538, 2.372], [9.216, 1.82, 11.352], [7.96, 8.762, 0.782], [9.818, 10.945, 0.049], [0.686, 5.501, 4.156], [6.612, 4.99, 3.731], [3.742, 0.116, 3.706], [5.829, 6.762, 10.799], [4.834, 7.329, 3.61], [8.418, 6.045, 1.324], [10.067, 1.607, 2.478], [5.668, 4.045, 9.518], [1.262, 6.796, 6.833]]}}, "structure_relaxed_by_dft": {"cubic_cell_side_angstrom": 11.784, "positions_angstrom": {"P": [[4.461, 4.197, 2.91], [7.606, 2.449, 9.47], [7.749, 1.09, 2.847], [2.791, 0.911, 8.191], [2.467, 6.985, 3.56], [7.449, 9.936, 4.898], [9.22, 10.431, 7.198]], "Si": [[6.249, 10.926, 9.842], [8.395, 6.956, 10.721], [0.231, 11.043, 4.868], [10.904, 5.722, 10.758], [3.153, 9.37, 3.747], [2.976, 9.99, 11.009], [6.074, 4.478, 6.543], [3.479, 8.176, 7.161], [10.139, 3.879, 0.685], [1.018, 0.818, 3.279], [0.092, 0.906, 0.667], [6.448, 2.389, 11.634], [1.359, 6.619, 11.502], [6.159, 7.224, 1.569], [9.827, 2.151, 7.04]], "Ta": [[6.85, 1.909, 7.089], [9.861, 4.728, 3.473], [8.117, 2.974, 4.814], [8.63, 10.531, 2.744], [1.894, 1.128, 5.802], [5.633, 9.838, 2.467], [5.031, 9.564, 5.628], [3.604, 7.67, 1.001], [8.267, 5.748, 5.816], [4.019, 5.751, 8.013], [4.569, 0.122, 0.166], [10.469, 8.13, 11.683], [0.924, 3.6, 11.331], [0.495, 10.202, 11.424], [2.463, 5.076, 1.749], [5.497, 1.976, 2.312], [11.404, 2.537, 4.951], [5.128, 1.361, 9.287], [9.086, 0.381, 5.16], [2.142, 0.767, 10.63], [9.868, 6.658, 8.5], [8.594, 0.212, 9.103], [7.703, 7.682, 3.765], [8.07, 4.499, 10.825], [10.419, 3.549, 9.504], [7.294, 11.665, 0.384], [2.281, 10.823, 1.639]], "W": [[8.344, 4.084, 7.841], [5.643, 8.486, 8.542], [2.853, 3.287, 9.227], [11.493, 8.942, 7.0], [0.745, 8.55, 4.433], [3.783, 5.229, 5.081], [1.025, 8.119, 1.828], [1.377, 10.331, 8.815], [7.062, 6.308, 8.431], [1.09, 5.33, 9.034], [3.071, 7.792, 9.745], [4.065, 2.962, 7.042], [10.336, 7.808, 2.808], [2.53, 2.995, 3.968], [7.99, 9.194, 9.875], [4.035, 10.536, 8.711], [1.744, 4.152, 6.464], [11.305, 0.736, 9.877], [5.669, 4.733, 0.843], [11.412, 5.816, 1.453], [5.137, 2.679, 4.82], [8.041, 8.339, 6.788], [0.351, 7.827, 9.412], [10.442, 9.865, 9.298], [3.949, 2.926, 11.602], [0.601, 2.348, 8.086], [6.337, 0.255, 4.555], [5.339, 9.277, 11.432], [10.856, 4.549, 6.707], [2.283, 10.126, 6.146], [4.454, 0.351, 6.473], [5.714, 6.949, 6.014], [0.29, 3.186, 2.305], [10.484, 6.991, 5.365], [2.459, 1.813, 1.5], [11.264, 11.775, 7.151], [9.957, 9.594, 4.954], [7.932, 3.268, 1.749], [6.768, 10.884, 7.317], [3.463, 5.382, 10.854], [11.342, 10.556, 2.363], [9.181, 1.848, 11.314], [7.945, 8.786, 0.832], [9.774, 10.958, 11.782], [0.741, 5.394, 4.219], [6.598, 5.027, 3.701], [3.731, 0.11, 3.701], [5.805, 6.734, 10.774], [4.791, 7.328, 3.589], [8.482, 6.073, 1.355], [10.059, 1.512, 2.445], [5.659, 4.053, 9.554], [1.235, 6.745, 6.847]]}}, "run_times": ["tight r²SCAN relaxation in our DFT code, 6 runs (98 to 102 atoms): 25 to 76 s each on 16 vCPUs (AMD EPYC, Intel Xeon).", "r²SCAN relaxations in our DFT code at a strain of each sign, 36 runs (98 to 102 atoms): 63 to 166 s each on 16 vCPUs (AMD EPYC, Intel Xeon)."]}